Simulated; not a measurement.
{"material": "amorphous Ge₁₇As₁₃Se₄₃Te₂₇", "family": "infrared chalcogenide glasses", "design": {"base": "Se", "second": "As", "second_percent": 13, "third": "Ge", "third_percent": 17, "fourth": "Te", "fourth_percent": 27}, "nominal_atomic_percent": {"As": 13.0, "Ge": 17.0, "Se": 43.0, "Te": 27.0}, "method": "A learned potential (a NEP) cooled 6 melts of about 100 atoms (starting temperature 1200 K) at 0.7 K/ps, under 0.3 GPa, and another, PET-MAD, annealed them. r²SCAN+rVV10 then relaxed each glass's atoms and volume at 0 K. The melts were cooled under a load, which was chosen to bring six trial glasses near their measured densities. So fast a quench leaves more disorder than a real glass has, and the composition may really crystallise or unmix. VASP then calculated the cells in r²SCAN+rVV10 at one k-point, without spin. A cell counts as relaxed if no force is over 0.15 eV/Å. A learned potential proposes how the ions follow a strain or a field, and directions in which it slides are pinned. That can leave one cell's modulus a fifth too high. The moduli are Voigt's averages, an upper bound. Neighbours are counted within 0.4 Å of the sum of their covalent radii but not across four-membered rings, and their means are over the atoms. The mean bond length averages each kind of bond's median. The formation energy is from the elements' crystals and molecules, whose runs had their own cutoff and k-meshes, with no correction. The electrons' responses are plain r²SCAN's. The spectrum is of independent electrons on a finer mesh, with the empty bands raised by HSE06's shift. Tauc's line is fitted where α is 100,000 to 400,000 per cm. The index is at 1550 nm, from that spectrum alone. The index leaves out the defects' absorption, below the Tauc gap or under 0.25 eV in r²SCAN. A nearly gapless cell's index can be a fifth from the others'.", "check_against_measurements": {"summary": "Against measurements on chalcogenide films and glasses, this method's mean error, and its root-mean-square error in a change, were: density 3% low and 4% (32 cases, and 1 with no value); Young's modulus 14% low and 20% (32 cases); index 7% high and 11% (18 cases); dielectric constant κ 4% high and 24% (8 cases, and 2 with no value); Tauc gap 22% low and 29% (27 cases). Over amorphous materials of all sorts, they were 1% high and 2% for 50 bond lengths, and 1% high and 13% for 53 coordination numbers. Between like materials the Tauc gap did no better than predicting no change. There were too few cases to judge dielectric constant κ. No formation energy or thermal conductivity was compared.", "properties": {"density": {"bar": "met", "least_change_taken_as_resolved": "10%"}, "Young's modulus": {"bar": "missed, with an error in a change of 20%, against a bar of 13% and 44% for predicting no change", "least_change_taken_as_resolved": "22%"}, "refractive index": {"bar": "missed, with an error in a change of 11%, against a bar of 3.5% and 22% for predicting no change", "least_change_taken_as_resolved": "13%"}, "mean bond length": {"bar": "missed, with an error in a change of 2.7% among films, against a bar of 2% and 22% for predicting no change", "least_change_taken_as_resolved": "4%"}, "mean coordination number": {"bar": "missed, with an error in a change of 13% (15% among films), against a bar of 10% and 69% for predicting no change", "least_change_taken_as_resolved": "17%"}}, "failed": {"Tauc gap, between like materials": "an error in a change of 29%, against a bar of 9% and 24% for predicting no change"}}, "remarks": ["Tauc's line is fitted to the cells' mean r²SCAN spectrum of independent electrons, raised by that much, where α is 100,000 to 400,000 cm⁻¹."], "density_g_per_cm3": {"mean": 4.694, "standard_error": 0.022, "cells": 6}, "youngs_modulus_gpa": {"mean": 15.101, "standard_error": 0.625, "cells": 6}, "refractive_index": {"mean": 3.04, "standard_error": 0.05, "cells": 4}, "static_dielectric_constant": {"mean": 13.177, "standard_error": 0.729, "cells": 4}, "tauc_gap_ev": {"mean": 1.123, "standard_error": 0.088, "cells": 4}, "mean_coordination": {"mean": 2.49, "standard_error": 0.008, "cells": 6}, "mean_bond_length_angstrom": {"mean": 2.491, "standard_error": 0.003, "cells": 6}, "formation_energy_ev_per_atom": {"mean": -0.064, "standard_error": 0.004, "cells": 6}, "reuss_lower_bound_on_youngs_modulus_gpa": 12.691, "neighbours": {"As": {"As": {"number": 0.256, "median_distance_angstrom": 2.52}, "Ge": {"number": 0.115, "median_distance_angstrom": 2.472}, "Se": {"number": 1.628, "median_distance_angstrom": 2.423}, "Te": {"number": 1.013, "median_distance_angstrom": 2.654}}, "Ge": {"As": {"number": 0.088, "median_distance_angstrom": 2.472}, "Se": {"number": 3.314, "median_distance_angstrom": 2.382}, "Te": {"number": 0.578, "median_distance_angstrom": 2.616}}, "Se": {"As": {"number": 0.492, "median_distance_angstrom": 2.423}, "Ge": {"number": 1.31, "median_distance_angstrom": 2.382}, "Se": {"number": 0.031, "median_distance_angstrom": 2.375}, "Te": {"number": 0.167, "median_distance_angstrom": 2.573}}, "Te": {"As": {"number": 0.488, "median_distance_angstrom": 2.654}, "Ge": {"number": 0.364, "median_distance_angstrom": 2.616}, "Se": {"number": 0.265, "median_distance_angstrom": 2.573}, "Te": {"number": 0.951, "median_distance_angstrom": 2.776}}}, "spectrum": {"note": "Near and below the gap it includes the defect states that so fast a quench leaves.", "photon_energy_ev": [0.1, 0.6, 1.1, 1.6, 2.1, 2.6, 3.1, 3.6, 4.1], "epsilon_2": [0.0, 0.054, 0.533, 2.277, 5.214, 7.409, 9.149, 9.171, 8.539]}, "notes_on_the_results": {"remarks": ["HSE06's highest filled and lowest empty levels at Γ, which may be a defect's, lie 0.64, 1.12, 1.41, 1.14 eV apart in the cells. It puts the six levels on each side of the gap 0.46 eV further apart, on average, than r²SCAN does.", "The cells' own indices are 3.089, 3.152, 2.983, 2.932, and those cells' mean density is 4.706 g/cm³."]}, "run_times": ["melt and quench on a learned NEP in LAMMPS, and an anneal on PET-MAD-S 1.6, 6 runs (97 to 103 atoms): 610 to 1,033 s each on 4 vCPUs (AMD EPYC, Intel Xeon).", "r²SCAN+rVV10 relaxation in VASP, 6 runs (97 to 103 atoms): 513 to 2,252 s each on 16 vCPUs (AMD EPYC, Intel Xeon).", "r²SCAN response to a field in VASP, 4 runs (97 to 103 atoms): 2,709 to 4,899 s each on 16 vCPUs (AMD EPYC).", "r²SCAN+rVV10 force constants in VASP, 4 runs (97 to 103 atoms): 428 to 948 s each on 16 vCPUs (AMD EPYC).", "r²SCAN+rVV10 elastic constants in VASP, 6 runs (97 to 103 atoms): 828 to 1,832 s each on 16 vCPUs (AMD EPYC, Intel Xeon).", "HSE06 levels in VASP, 4 runs (97 to 103 atoms): 203 to 386 s each on 16 vCPUs (AMD EPYC).", "r²SCAN optical spectrum in VASP, 4 runs (97 to 103 atoms): 454 to 1,343 s each on 16 vCPUs (AMD EPYC)."]}